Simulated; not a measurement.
{"formula": "Nb5Ga2Ge", "space_group": "I4/mcm", "property": "orbital make-up of the electronic states", "method": {"name": "r²SCAN, with Löwdin's projections of the states", "program": "our DFT code", "known_error": "In our tests on 61 crystals, our DFT code and VASP agreed within 0.05 eV on a centre and 1 point on a share nine times in ten, but another choice of orbitals often changes a share by 10 to 60% of itself, and typically moves a centre by 0.1 eV, or by 0.3 for an early metal's d and 0.7 for a metal's p."}, "notes": ["Our DFT code projects the states on free atoms' orbitals, made orthogonal by Löwdin's method, and our own script averages over energy, so counts and shares are approximate.", "A shell's centre is the mean energy of the middle 80% of its filled states, over all its element's atoms, and its marks are the means around their 10% and 90% points. Its count includes its share of the bonds, so a formally empty shell has one too.", "Energies are from the Fermi level, and states are counted down to −17 eV. A shell may have gaps between its marks, so its centre is a mean and needn't be a level. Weight in a distant band can pull a mark far out, and the centre too.", "Densities of states are of both spins, and are converged to about 5%, except beside narrow peaks and in dips. Those at the Fermi level are averaged over about 0.1 eV, so beside a steep edge they take in its tail.", "The rest of the states lies in shells that aren't named, such as most elements' outer s, or in no orbital, as between the atoms. Most metals' empty p shells aren't projected on, so their neighbours' counts and shares take in part of that weight."], "values": {"filled_shells": {"Nb 4d": {"electrons_per_atom": 4.2, "centre_eV": -1.93, "lower_mark_eV": -5.0, "upper_mark_eV": -0.5}, "Ga 4s": {"electrons_per_atom": 1.0, "centre_eV": -7.02, "lower_mark_eV": -8.6, "upper_mark_eV": -3.2}, "Ga 4p": {"electrons_per_atom": 2.3, "centre_eV": -2.77, "lower_mark_eV": -6.2, "upper_mark_eV": -0.9}, "Ge 4s": {"electrons_per_atom": 1.2, "centre_eV": -9.25, "lower_mark_eV": -9.8, "upper_mark_eV": -6.5}, "Ge 4p": {"electrons_per_atom": 2.9, "centre_eV": -3.24, "lower_mark_eV": -4.7, "upper_mark_eV": -1.5}}, "states_at_the_fermi_level_per_eV_per_atom": 0.43, "mean_states_per_eV_per_atom_in_ranges_from_the_fermi_level": {"−1.5 to 0 eV": 0.95, "−0.3 to 0 eV": 0.54, "0 to 0.3 eV": 0.38, "0 to 1.5 eV": 0.44}, "shares_at_the_fermi_level_percent": {"Nb 4d": 82, "Ga 4p": 8, "Ge 4p": 2, "Ga 4s": 1, "the rest": 5}, "states_at_the_fermi_level_per_eV_per_atom_of_its_element": {"Nb 4d": 0.57, "Ga 4s": 0.021, "Ga 4p": 0.14, "Ge 4s": 0.012, "Ge 4p": 0.081}}, "structure": {"cell": {"a": 6.727, "c": 11.909}, "sites": [["Nb", "4c", 0, 0, 0], ["Nb", "16l", 0.1647, 0.6647, 0.1538], ["Ga", "8h", 0.3682, 0.8682, 0], ["Ge", "4a", 0, 0, 0.25]], "relaxed_in": "r²SCAN", "starting_structure": "a calculated one from the Alexandria database"}, "ground_state": {"method": "r²SCAN", "program": "our DFT code", "energy_above_hull_meV_per_atom": 0, "magnetic_order": "none"}, "notes_on_the_results": {"notes": ["Within 1.5 eV of the Fermi level the density of states, per eV and atom and averaged over about 0.1 eV, is highest (1.45) at −1.35 eV. It stays above half of that from −2.48 to −0.53 eV, which reaches beyond those 1.5 eV. Within 1.5 eV of the Fermi level it is lowest (0.21) at +0.40 eV."]}, "run_times": {"this_property": ["Our DFT code, r²SCAN single point with density of states (16 atoms, 6×6×6 k-mesh, 11×11×11 k-mesh for the density of states): 27 s on 16 vCPUs (AMD EPYC)."]}}